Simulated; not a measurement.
{"formula": "Mg2VPt9", "space_group": "P4/mmm", "property": "plasma frequency and Fermi velocity", "method": {"name": "r²SCAN", "program": "The DFT code and BoltzTraP2 26.3.1", "known_error": "In our tests on 28 metals, its plasma frequencies missed the measured ones by 13% in the median and were mostly too high, most of all in the magnets Fe and FeSn, at 1.7 and 2.6 times the measured."}, "notes": ["BoltzTraP2 interpolated the bands from 2669 irreducible k-points. The sums over the Fermi surface are at 300 K, without spin–orbit coupling. The plasma frequency is Drude's, unscreened. All electrons are taken to have one mean free path λ, which isn't calculated. Correlations that make electrons heavier are left out.", "These are the figures of the magnetic order that is given, and can change much with that order.", "The remaining notes are on the crystal's structure and ground state.", "A non-collinear magnetic order, of which none was calculated, may be lower.", "r²SCAN can give a metal moments that are too large, or that the real one lacks, and can choose the wrong order."], "caution": "The crystal's structure or ground state is in some doubt; see the notes after the results.", "values": {"plasma_frequency_eV": 3.9, "rms_fermi_velocity_1e5_m_per_s": 3.16, "resistivity_times_mean_free_path_1e-16_ohm_m2": 11.4, "lowest_plasma_frequency_eV": 2.98, "highest_plasma_frequency_eV": 4.28, "resistivity_times_mean_free_path_along_best_axis_1e-16_ohm_m2": 9.55, "resistivity_times_mean_free_path_along_worst_axis_1e-16_ohm_m2": 18.4}, "structure": {"cell": {"a": 3.912, "c": 11.741}, "sites": [["Mg", "2g", 0, 0, 0.3351], ["V", "1a", 0, 0, 0], ["Pt", "1c", 0.5, 0.5, 0], ["Pt", "2e", 0, 0.5, 0.5], ["Pt", "2h", 0.5, 0.5, 0.3314], ["Pt", "4i", 0, 0.5, 0.1612]], "relaxed_in": "r²SCAN", "starting_structure": "a calculated one from the Alexandria database"}, "ground_state": {"method": "r²SCAN", "program": "dft", "energy_above_hull_meV_per_atom": 0, "magnetic_order": "antiferromagnetic", "kind_of_order_is_decided_in_this_method": false}, "notes_on_the_results": {"notes": ["The plasma frequency is 4.28 eV in the ab plane and 2.98 along c, with a root mean square of 3.90. On their own k-mesh, these sums have 0.87 states per eV and atom at the Fermi level.", "The resistivity times λ is 9.55 × 10⁻¹⁶ Ω m² in the ab plane and 18.4 along c, with a harmonic mean of 11.4.", "The remaining notes are on the crystal's structure and ground state.", "The magnetic order is undecided, since the lowest states are too close to rank with confidence."]}, "run_times": {"this_property": ["r²SCAN single point with band energies, 30 runs (24 atoms, 400 k-points, spin-polarised): from 27 s (bands at 30 k-points) to 7.1 min (bands at 242 k-points) on 16 vCPUs, summing to 75 min.", "BoltzTraP2, band interpolation and Boltzmann transport, 6 runs (24 atoms, 30 bands): from 4 s (30 irreducible k-points) to 67 s (2,669 irreducible k-points) on 4 vCPUs (Intel Xeon), summing to 1.9 min.", "Together these used 20 vCPU-hours."]}}